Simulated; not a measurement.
{"formula": "YAgSi", "space_group": "P-62m", "property": "band gap", "method": {"name": "HSE06, without phonons or spin–orbit coupling", "program": "dft", "known_error": "In our tests HSE06 closed several narrow gaps, of up to 0.3 eV, and an optical one of 0.75 eV. A zero can also be false where the real crystal has a lower symmetry."}, "structure": {"cell": {"a": 7.042, "c": 4.19}, "sites": [["Y", "3f", 0.4173, 0, 0], ["Ag", "3g", 0.7504, 0, 0.5], ["Si", "1a", 0, 0, 0], ["Si", "2d", "1/3", "2/3", 0.5]], "relaxed_in": "r²SCAN", "starting_structure": "a calculated one from the Materials Project"}, "values": {"band_gap_eV": 0.0}, "ground_state": {"method": "r²SCAN", "program": "dft", "energy_above_hull_meV_per_atom": 0, "band_gap_eV": 0.0, "magnetic_order": "none"}, "notes_on_the_results": {"notes": ["The valence and conduction bands overlap, by at least 0.26 eV."]}, "run_times": {"this_property": ["HSE06 single point with band energies (9 atoms, 112 k-points, bands at 5 k-points): 43 s on 16 vCPUs (AMD EPYC)."]}}